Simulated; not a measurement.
{"formula": "LaRhGeSi2", "space_group": "I4mm", "property": "plasma frequency and Fermi velocity", "method": {"name": "r²SCAN", "program": "The DFT code and BoltzTraP2 26.3.1", "known_error": "In our tests on 28 metals, its plasma frequencies missed the measured ones by 13% in the median and were mostly too high, most of all in the magnets Fe and FeSn, at 1.7 and 2.6 times the measured."}, "notes": ["BoltzTraP2 interpolated the bands from 180 irreducible k-points. The sums over the Fermi surface are at 300 K, without spin–orbit coupling. The plasma frequency is Drude's, unscreened. All electrons are taken to have one mean free path λ, which isn't calculated. Correlations that make electrons heavier are left out."], "structure": {"cell": {"a": 4.312, "c": 10.027}, "sites": [["La", "2a", 0, 0, 0], ["Rh", "2a", 0, 0, 0.3371], ["Ge", "2a", 0, 0, 0.5838], ["Si", "4b", 0, 0.5, 0.2384]], "relaxed_in": "r²SCAN", "starting_structure": "a calculated one from the Open Quantum Materials Database"}, "values": {"plasma_frequency_eV": 3.83, "rms_fermi_velocity_1e5_m_per_s": 5.63, "resistivity_times_mean_free_path_1e-16_ohm_m2": 19.8, "lowest_plasma_frequency_eV": 3.68, "highest_plasma_frequency_eV": 3.91, "resistivity_times_mean_free_path_along_best_axis_1e-16_ohm_m2": 19.6, "resistivity_times_mean_free_path_along_worst_axis_1e-16_ohm_m2": 19.9}, "ground_state": {"method": "r²SCAN", "program": "dft", "energy_above_hull_meV_per_atom": 0, "magnetic_order": "none"}, "notes_on_the_results": {"notes": ["The plasma frequency is 3.91 eV in the ab plane and 3.68 along c, with a root mean square of 3.83. On their own k-mesh, these sums have 0.33 states per eV and atom at the Fermi level.", "The resistivity times λ is 19.9 × 10⁻¹⁶ Ω m² in the ab plane and 19.6 along c, with a harmonic mean of 19.8."]}, "run_times": {"this_property": ["r²SCAN single point with band energies, 3 runs (5 atoms, 512 k-points): from 12 s (bands at 89 k-points) to 21 s (bands at 320 k-points) on 4 vCPUs (AMD EPYC), summing to 48 s.", "BoltzTraP2, band interpolation and Boltzmann transport, 2 runs (5 atoms, 3 bands): 7 s (89 irreducible k-points) and 7 s (180 irreducible k-points) on 4 vCPUs (AMD EPYC).", "Together these used 4.1 vCPU-minutes."]}}